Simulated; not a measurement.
{"material": "amorphous Zr₄₅Hf₃₄Y₂₁ oxynitride with 8% N", "nominal_atomic_percent": {"Hf": 12.05, "N": 5.17, "O": 59.4, "Y": 7.44, "Zr": 15.95}, "how_its_cells_were_made": "The learned potential PET-MAD-S 1.6 cooled 6 melts of about 100 atoms (starting temperature 4400 to 4500 K) at 96 to 290 K/ps, with its pressure corrected to DFT's, to 45% of their starting temperature, and then to 300 K in a few ps. VASP, in r²SCAN+rVV10 without spin, then relaxed each glass's atoms and volume at 0 K. Springs kept the hot anions from pairing. So fast a quench leaves more disorder than a real glass has, and the composition may really crystallise or unmix.", "cell": "Number 3 of 6. One cell's values scatter about the glass's.", "atoms_in_the_cell": {"Hf": 12, "N": 6, "O": 59, "Y": 8, "Zr": 16}, "structure": {"method": "A learned potential's quench, last relaxed in r²SCAN+rVV10 by our DFT code.", "cubic_cell_side_angstrom": 11.004, "positions_angstrom": {"Hf": [[8.06, 6.75, 2.9], [7.71, 2.96, 3.15], [7.21, 5.71, 8.84], [4.95, 8.31, 8.77], [10.21, 7.66, 8.6], [3.6, 9.18, 1.17], [1.99, 4.5, 1.23], [4.57, 4.02, 9.0], [10.49, 4.57, 7.46], [7.09, 2.59, 10.75], [1.27, 0.74, 1.52], [1.16, 2.96, 9.71]], "N": [[6.39, 5.26, 6.85], [6.95, 3.8, 9.1], [5.28, 6.21, 9.31], [8.89, 6.71, 10.17], [9.33, 6.8, 4.54], [5.92, 0.84, 10.71]], "O": [[2.58, 2.44, 1.16], [2.65, 4.48, 10.25], [10.03, 0.56, 6.05], [9.02, 6.2, 7.59], [5.78, 2.85, 2.3], [1.94, 9.96, 2.21], [3.16, 2.13, 9.3], [2.56, 7.41, 1.49], [10.39, 1.22, 1.97], [3.27, 7.56, 5.31], [2.63, 10.89, 10.94], [7.91, 10.16, 0.15], [9.79, 5.86, 2.06], [9.6, 10.06, 3.98], [0.28, 1.16, 10.15], [6.63, 7.53, 4.14], [5.73, 9.14, 1.02], [3.98, 5.27, 4.74], [5.1, 3.45, 10.95], [5.62, 7.94, 6.68], [1.59, 4.98, 3.12], [9.63, 3.6, 3.64], [8.97, 3.25, 7.0], [8.3, 1.38, 4.18], [3.93, 5.13, 2.08], [0.74, 5.97, 0.39], [0.65, 2.79, 7.8], [3.91, 10.07, 5.89], [5.11, 10.39, 8.44], [1.3, 9.75, 4.99], [7.03, 4.97, 3.11], [3.32, 4.9, 7.72], [3.24, 7.61, 7.83], [0.34, 4.73, 5.72], [0.74, 8.19, 9.96], [8.03, 3.98, 0.89], [6.45, 3.04, 4.88], [3.62, 8.48, 10.26], [1.54, 1.38, 3.38], [0.29, 8.21, 6.88], [0.81, 7.37, 3.64], [0.48, 6.08, 8.48], [8.46, 1.36, 9.8], [7.86, 1.38, 1.53], [2.05, 10.47, 7.95], [4.04, 8.64, 3.2], [5.15, 2.59, 7.62], [6.67, 6.64, 1.2], [6.97, 8.69, 9.2], [4.35, 0.24, 1.95], [10.1, 9.96, 8.89], [6.39, 10.36, 4.02], [3.62, 1.65, 5.23], [8.68, 8.95, 6.23], [10.98, 10.08, 0.61], [7.58, 0.6, 7.32], [10.23, 3.9, 9.48], [8.83, 8.26, 1.74], [0.35, 3.49, 0.64]], "Y": [[2.96, 10.89, 4.01], [4.41, 3.24, 4.09], [3.77, 0.91, 7.29], [10.52, 1.58, 4.19], [9.83, 1.36, 7.98], [0.24, 7.92, 1.45], [7.67, 7.02, 6.03], [2.32, 6.59, 9.64]], "Zr": [[5.78, 4.84, 1.47], [10.7, 5.33, 3.96], [9.46, 0.43, 0.4], [6.35, 10.9, 1.75], [8.22, 10.79, 5.39], [9.84, 4.99, 0.19], [2.85, 6.71, 3.47], [6.95, 10.78, 9.14], [2.2, 8.94, 6.56], [5.25, 8.84, 4.79], [0.99, 10.16, 9.66], [10.47, 8.61, 4.97], [4.35, 6.1, 6.54], [6.93, 3.26, 6.83], [4.01, 1.46, 0.06], [7.59, 8.09, 0.16]]}}, "density": {"method": "The volume that VASP's r²SCAN+rVV10 gave after the learned potential's quench.", "known_error": "It was 4% from the measured density (root mean square) in 45 oxide glasses and dense films.", "g_per_cm3": 6.66}, "thermal_conductivity": {"method": "Calculated by the harmonic theory of Allen and Feldman, in r²SCAN+rVV10 without spin, by our plane-wave PAW DFT code. That relaxed the cell's atoms again at its volume, to 0.003 eV/Å, and found its force constants by perturbation theory, at 500 eV and Γ. They were interpolated to 4×4×4 wavevectors, with the long-ranged forces of the Born charges. A mode's diffusivity sums its couplings to the others by the heat flux, and we gave that sum's delta function a Gaussian's standard deviation of 1.1 meV, which is four spacings of the lower half of the modes. The modes have Bose–Einstein statistics, and the structure is frozen at every temperature. Anharmonicity, the long free paths of sound waves, any electrons' heat and a film's interfaces are left out.", "known_error": "It usually reads low, and it failed its check on films. For about 55 bulk oxide glasses at room temperature, it gave a median 0.8 of the measured value, and 0.65 to 1.1 for eight in ten. About a quarter of those were measured as diffusivities, which we multiplied by our own heat capacities. For 19 oxide and nitride films the median was 0.8 too, but that range was 0.5 to 1.6, and it predicted the changes between one laboratory's films no better than assuming none. In–Zn and In–Ga–Zn oxides read 0.45 to 0.75, and no oxide of Hf or Zr could be checked. Other temperatures are nearly unchecked, and the cold values can be much lower still, as Si₃N₄'s was at 100 K.", "cautions": ["Some of these results are doubtful; see the notes after them."], "at_300_k_w_per_m_k": 0.848, "along_x_y_and_z_at_300_k_w_per_m_k": [0.824, 0.878, 0.843], "by_temperature_w_per_m_k": {"100 K": 0.416, "150 K": 0.582, "200 K": 0.703, "250 K": 0.788, "300 K": 0.848, "400 K": 0.922, "500 K": 0.962, "600 K": 0.986}, "notes_on_the_results": {"cautions": ["In this cell, some interpolated modes away from Γ are imaginary, and are left out."]}}, "dielectric_response": {"method": "Perturbation theory in r²SCAN+rVV10 by our DFT code, on a shifted 2×2×2 mesh, with the ions' part from the harmonic modes at Γ. One soft mode can dominate that part in a cell.", "known_error": "These weren't themselves checked against measurements. In 356 oxide cells both constants were a median 2% above those of a method in VASP, whose static constant erred by about 25% against measured oxides. That one was 1.6 to 1.8 times too high for five of nine films with much La or Zr, and only 0.4 to 0.6 of the four highest measured constants, those of Nb₂O₅, SrTa₂O₆, LaLuO₃ and a bismuth borate.", "electronic_dielectric_constant": 4.61, "static_dielectric_constant": 23.9, "mean_born_charges_e": {"Hf": 4.82, "N": -3.04, "O": -2.56, "Y": 3.94, "Zr": 5.0}}, "notes_on_the_results": {"remarks": ["1 of the 6 melts showed Bragg peaks at first, and ended amorphous only when cooled again, faster."]}, "run_times": ["r²SCAN+rVV10 relaxation, perturbation theory with a field and Allen–Feldman sums in our DFT code (101 atoms): 710 s on 16 vCPUs (AMD EPYC)."]}